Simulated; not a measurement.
{"material": "amorphous Si₀.₆Sr₀.₄O₁.₆ on 4H-SiC", "family": "amorphous insulators on GaN and silicon carbide", "design": {"channel": "4H-SiC", "host": "Si", "guest": "Sr", "share": 0.4, "nitrogen": 0}, "what": "one cell of amorphous Si₀.₆Sr₀.₄O₁.₆", "formula": "Sr17O69Si26", "method": "Quenched from the melt with the learned potential PET-MAD, which also gave the vibrations, and relaxed with its cell in r²SCAN (our DFT code). The gap with vibrations is from one snapshot, so its difference from the gap at rest is noisy. A gap is at Γ. It passes over one filled level for every 20 anions, and up to as many empty ones that are spread over fewer than ten atoms. The optical permittivity is from r²SCAN in VASP.", "check_against_measurements": {"summary": "Barriers for holes were compared with 18 photoemission values from three groups, mostly of simple oxides on GaN. A change of insulator within one group's values was 0.63 eV off, against 1.03 eV for predicting no change, but among the metal oxides alone it was hardly better than predicting no change. Barriers for electrons failed the same check (1.6 eV off, no better than no change), and oxynitrides, the interface's own dipole and the other properties are unchecked.", "properties": {"barrier for holes": {"bar": "missed, with an error in a change of 0.63 eV, where 0.5 was allowed and predicting no change gives 1.03", "least_change_taken_as_resolved": "0.65 eV"}}, "failed": {"barrier for electrons": "an error in a change of 1.63 eV, against a bar of 0.50 and 1.60 for predicting no change"}}, "known_limit": "Against 12 measured cases on GaN and SiC, ten of this method's conduction edges were within about 0.8 eV, as often high as low. MgO's was about 3 eV too low, and that of an oxide of Al and Ti 1.5 eV too high. So a change in the barrier for electrons between insulators was no better than predicting none.", "caveats": ["By our own rule, a cell is partly crystallised if its cations' strongest Bragg peak is over half a perfect crystal's. Glassy ones have 0.15 to 0.4 of it, and some lie between.", "The hybrid's gaps of these glasses can miss those of real films by about 2 eV either way. Silica's is 9.9 eV against a measured 8.9 (Afanas'ev and Stesmans, 2000), and MgO's barriers on GaN are 2.3 eV for holes and 0.1 for electrons, against a measured 1.2 and 2.8 (Supardan and colleagues, 2019)."], "quench_ps": 13.8, "partly_crystallised": false, "density_g_cm3": 3.249, "optical_permittivity_zz": 2.499, "gap_ev": {"r2scan": 4.658, "hse06": 5.735, "dielectric_dependent_pbe0": 7.932, "dielectric_dependent_pbe0_with_vibrations": 7.808}, "cations": {"Si": {"anions_around": 4.038, "median_bond_angstrom": 1.634}, "Sr": {"anions_around": 6.412, "median_bond_angstrom": 2.579}}, "largest_force_left_ev_angstrom": 0.042, "structure_from_learned_potential": {"lattice_angstrom": [[11.983, 0.0, 0.0], [0.0, 11.983, 0.0], [0.0, 0.0, 11.983]], "sites_fractional": [["Si", 0.1146, 0.4059, 0.3841], ["O", 0.8173, 0.6218, 0.9831], ["Sr", 0.1651, 0.7029, 0.5009], ["O", 0.9842, 0.4224, 0.4274], ["Sr", 0.9437, 0.339, 0.8585], ["Si", 0.4459, 0.0652, 0.6459], ["Si", 0.5535, 0.4056, 0.6904], ["O", 0.535, 0.2701, 0.0103], ["O", 0.8533, 0.403, 0.6682], ["O", 0.1133, 0.7307, 0.0908], ["O", 0.7926, 0.371, 0.4588], ["Si", 0.4463, 0.1963, 0.0783], ["Sr", 0.0442, 0.1093, 0.3197], ["O", 0.7618, 0.6683, 0.7786], ["O", 0.9889, 0.4058, 0.0526], ["O", 0.2239, 0.8295, 0.2586], ["O", 0.4533, 0.0112, 0.5241], ["Sr", 0.6266, 0.2994, 0.361], ["O", 0.8245, 0.9107, 0.0952], ["Si", 0.4146, 0.3923, 0.2397], ["O", 0.1072, 0.4202, 0.7372], ["O", 0.2248, 0.0311, 0.3583], ["Si", 0.1017, 0.7883, 0.207], ["Si", 0.6049, 0.548, 0.2614], ["O", 0.9376, 0.7688, 0.8582], ["O", 0.3453, 0.8016, 0.7968], ["O", 0.5654, 0.3294, 0.8038], ["O", 0.1356, 0.1017, 0.9687], ["O", 0.2926, 0.4381, 0.9331], ["O", 0.1539, 0.2853, 0.4348], ["Si", 0.8809, 0.8955, 0.2127], ["Sr", 0.1343, 0.8002, 0.9005], ["O", 0.4303, 0.4171, 0.6463], ["O", 0.5409, 0.7314, 0.7318], ["O", 0.798, 0.2035, 0.6115], ["Si", 0.0848, 0.549, 0.7623], ["Si", 0.7272, 0.0709, 0.2971], ["O", 0.289, 0.9467, 0.9414], ["Sr", 0.1712, 0.5197, 0.0959], ["O", 0.3825, 0.5902, 0.7929], ["O", 0.5392, 0.861, 0.1193], ["O", 0.5465, 0.4269, 0.2115], ["Sr", 0.8855, 0.9336, 0.7549], ["Si", 0.855, 0.4547, 0.3647], ["O", 0.6278, 0.6191, 0.1495], ["O", 0.9712, 0.2118, 0.1648], ["Si", 0.2757, 0.9584, 0.2613], ["Si", 0.9313, 0.712, 0.367], ["Si", 0.3765, 0.9263, 0.8386], ["Sr", 0.333, 0.1801, 0.449], ["O", 0.3351, 0.4947, 0.2149], ["Si", 0.2529, 0.0576, 0.0129], ["O", 0.1697, 0.6003, 0.8582], ["O", 0.7161, 0.4863, 0.3117], ["Sr", 0.0287, 0.2771, 0.5978], ["Si", 0.7706, 0.3351, 0.5907], ["Si", 0.988, 0.3431, 0.171], ["O", 0.637, 0.1297, 0.8878], ["Si", 0.5208, 0.9654, 0.1966], ["O", 0.3227, 0.6479, 0.003], ["O", 0.3587, 0.6948, 0.5966], ["O", 0.5193, 0.6071, 0.344], ["O", 0.6239, 0.9802, 0.2886], ["O", 0.8748, 0.5902, 0.3855], ["O", 0.3893, 0.2754, 0.1707], ["O", 0.1156, 0.1958, 0.767], ["O", 0.6922, 0.6951, 0.5778], ["O", 0.2454, 0.019, 0.142], ["O", 0.3479, 0.1531, 0.9935], ["O", 0.099, 0.3858, 0.2451], ["O", 0.9374, 0.1249, 0.8722], ["O", 0.1894, 0.5103, 0.4222], ["O", 0.0784, 0.9703, 0.8001], ["O", 0.3563, 0.0076, 0.7348], ["Sr", 0.8229, 0.1166, 0.0376], ["O", 0.052, 0.699, 0.2992], ["Sr", 0.2971, 0.3066, 0.7795], ["Sr", 0.6177, 0.8865, 0.5246], ["Sr", 0.3901, 0.5206, 0.4793], ["O", 0.0789, 0.6319, 0.6586], ["O", 0.6148, 0.5254, 0.7115], ["O", 0.7256, 0.1171, 0.426], ["Sr", 0.6913, 0.7846, 0.0129], ["O", 0.8478, 0.006, 0.2875], ["O", 0.571, 0.0332, 0.7021], ["O", 0.7896, 0.9794, 0.5816], ["O", 0.7127, 0.9306, 0.8556], ["O", 0.4093, 0.9396, 0.2724], ["O", 0.6351, 0.3473, 0.5947], ["O", 0.5005, 0.0859, 0.1356], ["Si", 0.3027, 0.5661, 0.8997], ["Si", 0.0684, 0.096, 0.8448], ["O", 0.7439, 0.3103, 0.945], ["O", 0.8494, 0.7843, 0.2847], ["Sr", 0.7586, 0.4656, 0.0818], ["O", 0.0196, 0.9002, 0.2132], ["Si", 0.8213, 0.0961, 0.5274], ["O", 0.963, 0.759, 0.4862], ["Si", 0.4054, 0.7026, 0.721], ["Si", 0.624, 0.2643, 0.9069], ["Sr", 0.8828, 0.6053, 0.6006], ["Si", 0.871, 0.6544, 0.8668], ["O", 0.4998, 0.9473, 0.8887], ["O", 0.9545, 0.5536, 0.8192], ["O", 0.4037, 0.1908, 0.6389], ["O", 0.8822, 0.3997, 0.2414], ["Si", 0.6505, 0.6551, 0.6972], ["O", 0.9476, 0.116, 0.4897], ["O", 0.7122, 0.1721, 0.2145], ["Sr", 0.4214, 0.6942, 0.1681], ["Si", 0.6091, 0.0083, 0.8314], ["O", 0.4241, 0.3469, 0.3686]]}, "structure_after_r2scan": {"lattice_angstrom": [[11.855, -0.032, -0.418], [-0.032, 11.747, 0.298], [-0.418, 0.298, 12.221]], "sites_fractional": [["Si", 0.1085, 0.3922, 0.3942], ["O", 0.7962, 0.6332, 0.964], ["Sr", 0.1609, 0.6886, 0.509], ["O", 0.9762, 0.397, 0.4319], ["Sr", 0.9253, 0.3492, 0.8615], ["Si", 0.4522, 0.0854, 0.6486], ["Si", 0.5622, 0.408, 0.7017], ["O", 0.533, 0.2824, 0.0291], ["O", 0.861, 0.3934, 0.6581], ["O", 0.1361, 0.7207, 0.1071], ["O", 0.7697, 0.3723, 0.4559], ["Si", 0.4372, 0.2119, 0.092], ["Sr", 0.0451, 0.0965, 0.3459], ["O", 0.7661, 0.6984, 0.7556], ["O", 0.9691, 0.4047, 0.0655], ["O", 0.2323, 0.8197, 0.2819], ["O", 0.4607, 0.0258, 0.5338], ["Sr", 0.6365, 0.2901, 0.3096], ["O", 0.8263, 0.9125, 0.0901], ["Si", 0.409, 0.4091, 0.2353], ["O", 0.0942, 0.4216, 0.754], ["O", 0.2378, 0.0395, 0.3382], ["Si", 0.1129, 0.7752, 0.2179], ["Si", 0.605, 0.564, 0.2468], ["O", 0.9424, 0.777, 0.8657], ["O", 0.343, 0.8021, 0.7824], ["O", 0.5464, 0.3277, 0.8157], ["O", 0.1412, 0.0764, 0.9729], ["O", 0.291, 0.4388, 0.944], ["O", 0.1492, 0.2661, 0.4423], ["Si", 0.8888, 0.8846, 0.2051], ["Sr", 0.1387, 0.8053, 0.9136], ["O", 0.4442, 0.4441, 0.6448], ["O", 0.5346, 0.7154, 0.7413], ["O", 0.7944, 0.1922, 0.5982], ["Si", 0.0702, 0.5529, 0.7697], ["Si", 0.7456, 0.0597, 0.2852], ["O", 0.3094, 0.9441, 0.9316], ["Sr", 0.1641, 0.5084, 0.0932], ["O", 0.3556, 0.5842, 0.7865], ["O", 0.5296, 0.8939, 0.1133], ["O", 0.5343, 0.4485, 0.195], ["Sr", 0.8817, 0.9376, 0.7445], ["Si", 0.8492, 0.4423, 0.3651], ["O", 0.6251, 0.6396, 0.1369], ["O", 0.978, 0.1995, 0.1775], ["Si", 0.2881, 0.9491, 0.2654], ["Si", 0.9343, 0.6998, 0.3592], ["Si", 0.386, 0.9227, 0.8284], ["Sr", 0.3412, 0.1889, 0.4406], ["O", 0.3245, 0.5137, 0.2249], ["Si", 0.2679, 0.0411, 0.0112], ["O", 0.1556, 0.6031, 0.8685], ["O", 0.7174, 0.4912, 0.2922], ["Sr", 0.0327, 0.2628, 0.6129], ["Si", 0.7669, 0.3274, 0.5869], ["Si", 0.9781, 0.3341, 0.1828], ["O", 0.6142, 0.1288, 0.9194], ["Si", 0.5219, 0.9767, 0.209], ["O", 0.3284, 0.66, 0.9902], ["O", 0.3576, 0.6964, 0.5898], ["O", 0.5283, 0.6244, 0.3287], ["O", 0.6351, 0.9742, 0.2968], ["O", 0.8798, 0.5767, 0.3885], ["O", 0.3698, 0.2999, 0.1606], ["O", 0.1489, 0.1895, 0.7743], ["O", 0.6557, 0.6776, 0.571], ["O", 0.2716, 0.9801, 0.1331], ["O", 0.3527, 0.1498, 0.0036], ["O", 0.0894, 0.3876, 0.2563], ["O", 0.9518, 0.1412, 0.8588], ["O", 0.187, 0.4937, 0.4393], ["O", 0.0758, 0.9709, 0.7962], ["O", 0.3669, 0.018, 0.7323], ["Sr", 0.8356, 0.1103, 0.0229], ["O", 0.0577, 0.6833, 0.3051], ["Sr", 0.3057, 0.3275, 0.7741], ["Sr", 0.5909, 0.8757, 0.4957], ["Sr", 0.4058, 0.5299, 0.4662], ["O", 0.0641, 0.6354, 0.6624], ["O", 0.6408, 0.5174, 0.7401], ["O", 0.7555, 0.127, 0.3996], ["Sr", 0.6738, 0.7992, 0.0082], ["O", 0.8615, 0.9846, 0.2893], ["O", 0.5783, 0.0719, 0.716], ["O", 0.7648, 0.9689, 0.5639], ["O", 0.733, 0.9618, 0.8645], ["O", 0.4244, 0.9261, 0.2906], ["O", 0.6383, 0.3421, 0.6182], ["O", 0.4892, 0.1132, 0.1818], ["Si", 0.2946, 0.5687, 0.902], ["Si", 0.0805, 0.0959, 0.8433], ["O", 0.7371, 0.3131, 0.9513], ["O", 0.8528, 0.7631, 0.2624], ["Sr", 0.7559, 0.4773, 0.077], ["O", 0.0284, 0.8871, 0.2097], ["Si", 0.8203, 0.0852, 0.521], ["O", 0.9586, 0.7577, 0.4719], ["Si", 0.3969, 0.697, 0.7172], ["Si", 0.6113, 0.2668, 0.9251], ["Sr", 0.8657, 0.6091, 0.5924], ["Si", 0.8636, 0.6683, 0.8601], ["O", 0.5185, 0.9259, 0.8735], ["O", 0.9394, 0.5604, 0.8188], ["O", 0.3988, 0.2094, 0.6314], ["O", 0.8679, 0.3764, 0.2496], ["Si", 0.6442, 0.6516, 0.6985], ["O", 0.9548, 0.0889, 0.5169], ["O", 0.7244, 0.1501, 0.1869], ["Sr", 0.408, 0.7144, 0.1604], ["Si", 0.6147, 0.0219, 0.8383], ["O", 0.4393, 0.3529, 0.3584]]}, "run_times": ["r²SCAN and HSE06 on the channel's crystal in our DFT code (8 atoms): 8 s on 16 vCPUs (Intel Xeon).", "melt, quench and vibrations of the glass with PET-MAD, 6 runs (112 atoms): 1,061 to 1,990 s each on 4 vCPUs (AMD EPYC, Intel Xeon).", "r²SCAN relaxation of the glass in our DFT code, 6 runs (112 atoms): 178 to 519 s each on 16 vCPUs (AMD EPYC, Intel Xeon).", "levels of the glass in our DFT code, once with HSE06 and twice with dielectric-dependent PBE0, 6 runs (112 atoms): 252 to 807 s each on 16 vCPUs (AMD EPYC).", "melt and quench of the insulator on the channel with PET-MAD, 10 runs (284 atoms): 754 to 1,979 s each on 16 vCPUs (AMD EPYC, Intel Xeon).", "r²SCAN relaxation of the stack in our DFT code, 10 runs (380 atoms): 244 to 595 s each on 16 vCPUs (AMD EPYC, Intel Xeon)."]}